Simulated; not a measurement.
{"formula": "BaSc2S4", "space_group": "Cmcm", "property": "elastic stiffness", "method": {"name": "r²SCAN, from the stresses under strains of about 1% with the atoms relaxed, at 0 K", "program": "dft", "known_error": "In our tests of r²SCAN on semiconductors and insulators without moments, the bulk modulus was typically 6% from the measured one (167 crystals), and the shear modulus 4%, mostly too high (57)."}, "notes": ["The constants are the independent ones, in Voigt's notation, with x along a and y in the plane of a and b.", "The first three moduli are a polycrystal's, as Hill's means of Reuss's and Voigt's bounds, and they give the sound speeds and the Debye temperature. The hydrostatic bulk modulus is a single crystal's, in the limit of zero pressure. The minimum conductivity is Cahill's estimate of what vibrations alone would carry in the same solid fully disordered, at high temperature, and isn't the crystal's.", "An elastically stable crystal can still have unstable vibrations.", "The remaining notes are on the crystal's structure and ground state.", "The gap in r²SCAN is typically 20 to 30% too narrow, by our tests."], "caution": "The crystal's structure or ground state is in some doubt; see the notes after the results.", "structure": {"cell": {"a": 3.881, "b": 12.588, "c": 13.099}, "sites": [["Ba", "4c", 0, 0.1087, 0.25], ["Sc", "8f", 0, 0.3642, 0.0658], ["S", "4a", 0, 0, 0], ["S", "4c", 0, 0.4208, 0.25], ["S", "8f", 0, 0.2649, 0.6053]], "relaxed_in": "r²SCAN", "starting_structure": "a calculated one from the Alexandria database"}, "values": {"bulk_modulus_GPa": 71.2, "shear_modulus_GPa": 39.2, "young_modulus_GPa": 99.4, "poisson_ratio": 0.27, "elastically_stable": true, "elastic_constants_GPa": {"C11": 132, "C12": 44.2, "C13": 41.0, "C22": 108, "C23": 58.1, "C33": 115, "C44": 38.3, "C55": 42.6, "C66": 49.5}, "density_g_per_cm3": 3.69, "hydrostatic_bulk_modulus_GPa": 71.2, "bulk_modulus_bounds_GPa": [71.2, 71.2], "shear_modulus_bounds_GPa": [38.3, 40.1], "universal_anisotropy_index": 0.24, "bulk_over_shear_modulus": 1.81, "young_moduli_along_x_y_z_GPa": [110, 73.5, 80.9], "linear_compressibilities_along_x_y_z_per_TPa": [4.5, 4.97, 4.59], "longitudinal_sound_speed_km_per_s": 5.79, "transverse_sound_speed_km_per_s": 3.26, "mean_sound_speed_km_per_s": 3.63, "debye_temperature_K": 381, "minimum_lattice_thermal_conductivity_W_per_m_K": 0.85}, "ground_state": {"method": "r²SCAN", "program": "dft", "energy_above_hull_meV_per_atom": 37, "magnetic_order": "none"}, "notes_on_the_results": {"notes": ["The remaining notes are on the crystal's structure and ground state.", "The crystal lies 37 meV per atom above another structure of this formula, one built by analogy with a form of SrSc₂S₄, in space group Pnma."]}, "run_times": {"this_property": ["r²SCAN relaxation in a fixed cell for the elastic constants, 7 runs (14 atoms, 80 k-points): from 7 s (2 steps) to 21 s (5 steps) on 16 vCPUs (AMD EPYC), summing to 93 s."]}}